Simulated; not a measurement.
{"formula": "SrSn(AsO4)2", "space_group": "P-3", "property": "Mössbauer parameters", "of": {"nucleus": "119Sn"}, "method": {"name": "r²SCAN", "program": "dft", "known_error": "In our tests its isomer shifts missed 27 measured ones by 0.12 mm/s on average, and its splittings were typically a quarter off, and too large for tin(II)."}, "notes": ["The parameters are for atoms at rest. Velocities are for the γ ray of 23.87 keV. The splitting has the sign of eQVzz, for the excited level's tabulated quadrupole moment Q of −132 mb (Stone, IAEA, INDC(NDS)-0833, 2021).", "The isomer shift is against CaSnO₃ or SnO₂, from the density at the nucleus by a straight line that is fitted to the measured shifts of 27 sites. How well it ranks similar crystals hasn't been tested.", "Spin–orbit coupling is left out, which can move the gradients at and beside Sn. In our tests it moved some heavy elements' by next to nothing, and Bi's in Bi₂Se₃ by over half.", "The remaining notes are on the crystal's structure and ground state.", "The gap in r²SCAN is typically 20 to 30% too narrow, by our tests."], "values": {"sites": {"Sn": {"isomer_shift_mm_per_s": -0.06, "quadrupole_splitting_mm_per_s": 0.39, "Vzz_1e21_V_per_m2": -4.75, "asymmetry": 0, "Vzz_axis": "along c"}}}, "structure": {"cell": {"a": 5.056, "c": 7.493}, "sites": [["Sr", "1a", 0, 0, 0], ["Sn", "1b", 0, 0, 0.5], ["As", "2d", "1/3", "2/3", 0.2568], ["O", "2d", "1/3", "2/3", 0.0361], ["O", "6g", 0.0376, 0.3284, 0.3271]], "relaxed_in": "r²SCAN", "starting_structure": "a calculated one from the Alexandria database"}, "ground_state": {"method": "r²SCAN", "program": "dft", "energy_above_hull_meV_per_atom": 56, "magnetic_order": "none"}, "notes_on_the_results": {"notes": ["By Löwdin's projections, Sn's valence shell holds 0.77 s and 1.41 p electrons, of which the p orbital along the axis of Vzz holds 0.49 electrons, and the two across it 0.46 each on average. These counts move charge from anions to cations, so they compare only between sites with like neighbours, and to about 0.03 electron. In our tests an imbalance of under 0.2 electron followed the gradient poorly. In a few test crystals an s electron was worth about +3.6 mm/s of shift, and a p electron −0.4."]}, "run_times": {"this_property": ["r²SCAN single point with electric field gradients (12 atoms, 288 k-points): 12 s on 4 vCPUs (AMD EPYC).", "r²SCAN single point (12 atoms, 288 k-points): 15 s on 4 vCPUs (AMD EPYC).", "Together these used 1.8 vCPU-minutes."]}}